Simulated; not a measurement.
{"series": "Core levels after adsorption of HfCl4 on Ge(100)", "what_changes": "how the surface is ended", "about": "These values are gathered from the members' own records, and the series may have further members that aren't given here. A pair of members is compared in the methods that have both. The methods disagree on it if two put it in opposite orders, each by more than any stated margin, and it's otherwise too close to tell if one is within that margin. Signs are counted likewise. A percentage is null where the mean size is within the margin. Agreement between methods doesn't show that they're right.", "quantities": [{"quantity": "Hf 4f7/2 binding energy from the clean face's vacuum level, in eV", "methods_and_checks": ["Plane-wave PAW DFT in VASP 6.6.1, as the difference of total energies with and without a core hole, corrected on a surface for the hole's periodic images. Each functional takes the same structure, which r²SCAN+rVV10 in our DFT code relaxed, mostly from a learned potential's proposal. Each element's binding energies are tied to one measured line, so the functionals' agreement on their size shows little, and it's their changes between members that test them. The runs have a frozen core, and on our test molecules r²SCAN's 2p shifts of Al, Si, P and S were on average 6 to 7% larger than all-electron PySCF's, by up to 0.6 eV, and some metals' were off by as large a share or more. A small shift whose initial- and final-state parts nearly cancel can be off by a larger one. A member with unlike atoms of an element gives the sort that its note names. Unless the quantity names an element, that atom can be of another element from one member to the next, as the one that binds comes first. Outside metals each face has its own zero, its vacuum level, so a change of binding energy between faces includes that of their potentials, and spectra wouldn't show it as it stands. Members can differ in their site and coverage, and their own records have the known errors."], "members": [{"member": "bare Ge(100), with buckled dimers (p(2×2))", "note": "4f7/2 of Hf in HfCl4, bonded to 4 Cl, and to Ge of the surface; its own record has a doubt; its sort is unchecked against measurements. Its energy was slow to settle, probably as electrons drifted into a level that the hole pulls down, so every functional's value may include some or all of that transfer.", "r²SCAN": 21.46, "HSE06": 21.4, "PBEsol": 21.08}, {"member": "Ge(100)-(2×1), with one H on each dimer atom", "note": "4f7/2 of Hf in HfCl4, bonded to 4 Cl and H; its own record has a doubt; its sort is unchecked against measurements. Its energy was slow to settle, probably as electrons drifted into a level that the hole pulls down, so every functional's value may include some or all of that transfer.", "r²SCAN": 22.27, "HSE06": 22.3, "PBEsol": 21.84}, {"member": "Ge(100)-(2×1), with one OH and one H on each dimer, and every OH on the same side of the row", "note": "4f7/2 of Hf in HfCl4, bonded to 4 Cl, and to 2 O of the surface; its own record has a doubt; its sort is unchecked against measurements. Its energy was slow to settle, probably as electrons drifted into a level that the hole pulls down, so every functional's value may include some or all of that transfer.", "r²SCAN": 21.59, "HSE06": 21.61, "PBEsol": 21.15}], "agreement": {"margin": 0.1, "all methods": {"on_each_member's_sign": {"agree": 3, "disagree": 0}, "on_each_pair's_order": {"agree": 2, "disagree": 0, "too_close_to_tell": 1}}, "HSE06 against r²SCAN": {"on_each_member's_sign": {"agree": 3, "disagree": 0}, "on_each_pair's_order": {"agree": 3, "disagree": 0}, "mean_difference": -0.00333, "mean_absolute_difference_as_percent_of_the_mean_size": 0.2, "mean_absolute_difference_in_changes_between_members_as_percent_of_their_mean_size": 11.1}, "PBEsol against r²SCAN": {"on_each_member's_sign": {"agree": 3, "disagree": 0}, "on_each_pair's_order": {"agree": 2, "disagree": 0, "too_close_to_tell": 1}, "mean_difference": -0.417, "mean_absolute_difference_as_percent_of_the_mean_size": 1.9, "mean_absolute_difference_in_changes_between_members_as_percent_of_their_mean_size": 7.4}}}, {"quantity": "shift from free HfCl4's Hf bonded to 4 Cl, in eV", "methods_and_checks": ["Plane-wave PAW DFT in VASP 6.6.1, as the difference of total energies with and without a core hole, corrected on a surface for the hole's periodic images. Each functional takes the same structure, which r²SCAN+rVV10 in our DFT code relaxed, mostly from a learned potential's proposal. Each element's binding energies are tied to one measured line, so the functionals' agreement on their size shows little, and it's their changes between members that test them. The runs have a frozen core, and on our test molecules r²SCAN's 2p shifts of Al, Si, P and S were on average 6 to 7% larger than all-electron PySCF's, by up to 0.6 eV, and some metals' were off by as large a share or more. A small shift whose initial- and final-state parts nearly cancel can be off by a larger one. A member with unlike atoms of an element gives the sort that its note names. Unless the quantity names an element, that atom can be of another element from one member to the next, as the one that binds comes first. Outside metals each face has its own zero, its vacuum level, so a change of binding energy between faces includes that of their potentials, and spectra wouldn't show it as it stands. Members can differ in their site and coverage, and their own records have the known errors."], "members": [{"member": "bare Ge(100), with buckled dimers (p(2×2))", "note": "4f7/2 of Hf in HfCl4, bonded to 4 Cl, and to Ge of the surface; counted from free HfCl4's Hf bonded to 4 Cl; its own record has a doubt; its sort is unchecked against measurements. Its energy was slow to settle, probably as electrons drifted into a level that the hole pulls down, so every functional's value may include some or all of that transfer.", "r²SCAN": -2.81, "HSE06": -2.86, "PBEsol": -2.81}, {"member": "Ge(100)-(2×1), with one H on each dimer atom", "note": "4f7/2 of Hf in HfCl4, bonded to 4 Cl and H; counted from free HfCl4's Hf bonded to 4 Cl; its own record has a doubt; its sort is unchecked against measurements. Its energy was slow to settle, probably as electrons drifted into a level that the hole pulls down, so every functional's value may include some or all of that transfer.", "r²SCAN": -2.0, "HSE06": -1.97, "PBEsol": -2.04}, {"member": "Ge(100)-(2×1), with one OH and one H on each dimer, and every OH on the same side of the row", "note": "4f7/2 of Hf in HfCl4, bonded to 4 Cl, and to 2 O of the surface; counted from free HfCl4's Hf bonded to 4 Cl; its own record has a doubt; its sort is unchecked against measurements. Its energy was slow to settle, probably as electrons drifted into a level that the hole pulls down, so every functional's value may include some or all of that transfer.", "r²SCAN": -2.68, "HSE06": -2.66, "PBEsol": -2.73}], "agreement": {"margin": 0.1, "all methods": {"on_each_member's_sign": {"agree": 3, "disagree": 0}, "on_each_pair's_order": {"agree": 2, "disagree": 0, "too_close_to_tell": 1}}, "HSE06 against r²SCAN": {"on_each_member's_sign": {"agree": 3, "disagree": 0}, "on_each_pair's_order": {"agree": 3, "disagree": 0}, "mean_difference": 0.0, "mean_absolute_difference_as_percent_of_the_mean_size": 1.3, "mean_absolute_difference_in_changes_between_members_as_percent_of_their_mean_size": 9.9}, "PBEsol against r²SCAN": {"on_each_member's_sign": {"agree": 3, "disagree": 0}, "on_each_pair's_order": {"agree": 2, "disagree": 0, "too_close_to_tell": 1}, "mean_difference": -0.03, "mean_absolute_difference_as_percent_of_the_mean_size": 1.2, "mean_absolute_difference_in_changes_between_members_as_percent_of_their_mean_size": 6.2}}}, {"quantity": "Cl 2p3/2 binding energy from the clean face's vacuum level, in eV", "methods_and_checks": ["Plane-wave PAW DFT in VASP 6.6.1, as the difference of total energies with and without a core hole, corrected on a surface for the hole's periodic images. Each functional takes the same structure, which r²SCAN+rVV10 in our DFT code relaxed, mostly from a learned potential's proposal. Each element's binding energies are tied to one measured line, so the functionals' agreement on their size shows little, and it's their changes between members that test them. The runs have a frozen core, and on our test molecules r²SCAN's 2p shifts of Al, Si, P and S were on average 6 to 7% larger than all-electron PySCF's, by up to 0.6 eV, and some metals' were off by as large a share or more. A small shift whose initial- and final-state parts nearly cancel can be off by a larger one. A member with unlike atoms of an element gives the sort that its note names. Unless the quantity names an element, that atom can be of another element from one member to the next, as the one that binds comes first. Outside metals each face has its own zero, its vacuum level, so a change of binding energy between faces includes that of their potentials, and spectra wouldn't show it as it stands. Members can differ in their site and coverage, and their own records have the known errors."], "members": [{"member": "bare Ge(100), with buckled dimers (p(2×2))", "note": "2p3/2 of Cl in HfCl4, bonded to Hf, and to Ge of the surface; its sort is unchecked against measurements", "r²SCAN": 204.09, "HSE06": 204.06, "PBEsol": 204.02}, {"member": "Ge(100)-(2×1), with one H on each dimer atom", "note": "2p3/2 of Cl in HfCl4, bonded to Hf; its sort is unchecked against measurements", "r²SCAN": 204.27, "HSE06": 204.29, "PBEsol": 204.25}, {"member": "Ge(100)-(2×1), with one OH and one H on each dimer, and every OH on the same side of the row", "note": "2p3/2 of Cl in HfCl4, bonded to Hf; its sort is unchecked against measurements", "r²SCAN": 203.03, "HSE06": 203.05, "PBEsol": 203.05}], "agreement": {"margin": 0.1, "all methods": {"on_each_member's_sign": {"agree": 3, "disagree": 0}, "on_each_pair's_order": {"agree": 3, "disagree": 0}}, "HSE06 against r²SCAN": {"on_each_member's_sign": {"agree": 3, "disagree": 0}, "on_each_pair's_order": {"agree": 3, "disagree": 0}, "mean_difference": 0.00333, "mean_absolute_difference_as_percent_of_the_mean_size": 0.0, "mean_absolute_difference_in_changes_between_members_as_percent_of_their_mean_size": 4.0}, "PBEsol against r²SCAN": {"on_each_member's_sign": {"agree": 3, "disagree": 0}, "on_each_pair's_order": {"agree": 3, "disagree": 0}, "mean_difference": -0.0233, "mean_absolute_difference_as_percent_of_the_mean_size": 0.0, "mean_absolute_difference_in_changes_between_members_as_percent_of_their_mean_size": 7.3}}}, {"quantity": "shift from free HfCl4's Cl bonded to Hf, in eV", "methods_and_checks": ["Plane-wave PAW DFT in VASP 6.6.1, as the difference of total energies with and without a core hole, corrected on a surface for the hole's periodic images. Each functional takes the same structure, which r²SCAN+rVV10 in our DFT code relaxed, mostly from a learned potential's proposal. Each element's binding energies are tied to one measured line, so the functionals' agreement on their size shows little, and it's their changes between members that test them. The runs have a frozen core, and on our test molecules r²SCAN's 2p shifts of Al, Si, P and S were on average 6 to 7% larger than all-electron PySCF's, by up to 0.6 eV, and some metals' were off by as large a share or more. A small shift whose initial- and final-state parts nearly cancel can be off by a larger one. A member with unlike atoms of an element gives the sort that its note names. Unless the quantity names an element, that atom can be of another element from one member to the next, as the one that binds comes first. Outside metals each face has its own zero, its vacuum level, so a change of binding energy between faces includes that of their potentials, and spectra wouldn't show it as it stands. Members can differ in their site and coverage, and their own records have the known errors."], "members": [{"member": "bare Ge(100), with buckled dimers (p(2×2))", "note": "2p3/2 of Cl in HfCl4, bonded to Hf, and to Ge of the surface; counted from free HfCl4's Cl bonded to Hf; its sort is unchecked against measurements", "r²SCAN": -2.04, "HSE06": -2.09, "PBEsol": -2.11}, {"member": "Ge(100)-(2×1), with one H on each dimer atom", "note": "2p3/2 of Cl in HfCl4, bonded to Hf; counted from free HfCl4's Cl bonded to Hf; its sort is unchecked against measurements", "r²SCAN": -1.86, "HSE06": -1.86, "PBEsol": -1.89}, {"member": "Ge(100)-(2×1), with one OH and one H on each dimer, and every OH on the same side of the row", "note": "2p3/2 of Cl in HfCl4, bonded to Hf; counted from free HfCl4's Cl bonded to Hf; its sort is unchecked against measurements", "r²SCAN": -3.1, "HSE06": -3.1, "PBEsol": -3.09}], "agreement": {"margin": 0.1, "all methods": {"on_each_member's_sign": {"agree": 3, "disagree": 0}, "on_each_pair's_order": {"agree": 3, "disagree": 0}}, "HSE06 against r²SCAN": {"on_each_member's_sign": {"agree": 3, "disagree": 0}, "on_each_pair's_order": {"agree": 3, "disagree": 0}, "mean_difference": -0.0167, "mean_absolute_difference_as_percent_of_the_mean_size": 0.7, "mean_absolute_difference_in_changes_between_members_as_percent_of_their_mean_size": 4.0}, "PBEsol against r²SCAN": {"on_each_member's_sign": {"agree": 3, "disagree": 0}, "on_each_pair's_order": {"agree": 3, "disagree": 0}, "mean_difference": -0.03, "mean_absolute_difference_as_percent_of_the_mean_size": 1.6, "mean_absolute_difference_in_changes_between_members_as_percent_of_their_mean_size": 6.5}}}]}